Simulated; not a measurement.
{"formula": "RbAu4Ga4", "space_group": "I4/m", "property": "Mössbauer parameters", "of": {"nucleus": "197Au"}, "method": {"name": "r²SCAN", "program": "dft", "known_error": "Those of linear gold(I) were 11 to 38% too small, and those of square-planar gold(III) up to 1.9 mm/s off, most of all where the measured one is near zero."}, "notes": ["Spin–orbit coupling is left out, which can move the gradients at and beside Au. In our tests it moved some heavy elements' by next to nothing, and Bi's in Bi₂Se₃ by over half.", "The line was fitted to shifts from −1.47 to +2.45 mm/s, so one outside that range may be further off."], "values": {"sites": {"Au": {"isomer_shift_mm_per_s": null, "quadrupole_splitting_mm_per_s": 3.62, "Vzz_1e21_V_per_m2": 34.1, "asymmetry": 0.11, "Vzz_axis": "at right angles to c"}}}, "structure": {"cell": {"a": 8.952, "c": 4.842}, "sites": [["Rb", "2a", 0, 0, 0], ["Au", "8h", 0.1917, 0.3277, 0], ["Ga", "8h", 0.1148, 0.6084, 0]], "relaxed_in": "r²SCAN", "starting_structure": "a calculated one from the Alexandria database"}, "ground_state": {"method": "r²SCAN", "program": "dft", "energy_above_hull_meV_per_atom": 0, "magnetic_order": "none"}, "notes_on_the_results": {"notes": ["The parameters are for atoms at rest. Velocities are for the γ ray of 77.3 keV. The splitting has the sign of eQVzz, for the ground level's tabulated quadrupole moment Q of +547 mb (Stone, IAEA, INDC(NDS)-0833, 2021).", "At Au the isomer shift comes out as +3.32 mm/s.", "By Löwdin's projections in the DFT code, Au's d orbitals hold 9.62 electrons, and dxy + dx²−y² − (dxz + dyz)/2 − dz² is −0.13, with z along the axis of Vzz. These counts move charge from anions to cations, so they compare only between sites with like neighbours, and to about 0.03 electron. A positive imbalance makes Vzz more positive, but uneven p orbitals, which aren't counted, often outweigh it.", "The isomer shift is against a source in Pt, from the density at the nucleus by a straight line that is fitted to the measured shifts of 12 sites. It misses those by nearly a fifth of their range, so the shift isn't given as a value."]}, "run_times": {"this_property": ["r²SCAN single point with electric field gradients (9 atoms, 2,187 k-points): 2.8 min on 4 vCPUs (Intel Xeon).", "r²SCAN single point with electric field gradients on a coarser k-mesh as a check (9 atoms, 1,029 k-points): 65 s on 4 vCPUs (Intel Xeon).", "r²SCAN single point (9 atoms, 500 k-points): 43 s on 4 vCPUs (Intel Xeon).", "Together these used 18 vCPU-minutes."]}}